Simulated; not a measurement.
{"formula": "SrSi7P10", "space_group": "P1", "property": "point defect", "of": {"defect": "C on P's site", "site": ["P", "1a", 0.3508, 0.4269, 0.2509]}, "method": {"name": "r²SCAN supercell at one k-point, searched from several starting structures in PBEsol, corrected for its size, and set against HSE06's band edges", "program": "VASP 6.6.1, with our DFT code for the band edges and the permittivity, our DFT code for the search for higher spins, and pydefect 0.10.1 for the correction", "known_error": "Twenty-four acceptors' levels were 0.26 eV from measured ones on average, and mostly too deep, and localised holes were up to 0.8 eV too deep; formation energies were 0.5 eV off for Schottky and Frenkel pairs, nearly all in halides, and a like calculation of neutral oxygen vacancies was 0.8 eV off."}, "notes": ["Only the nearest neighbours are listed, so longer bonds may be left out."], "caution": "Some of these results are doubtful; see the notes after them.", "structure": {"cell": {"a": 6.185, "b": 8.095, "c": 8.193, "alpha": 106.77, "beta": 99.14, "gamma": 105.19}, "sites": [["Sr", "1a", -0.0001, 0.0031, 0.0009], ["Si", "1a", 0.0431, 0.8233, 0.4481], ["Si", "1a", 0.2342, 0.5837, 0.0865], ["Si", "1a", 0.4197, 0.2963, 0.7406], ["Si", "1a", 0.4875, 0.6384, 0.5226], ["Si", "1a", 0.5702, 0.0096, 0.363], ["Si", "1a", 0.6662, 0.3803, 0.1713], ["Si", "1a", 0.9501, 0.4617, 0.6196], ["P", "1a", 0.1027, 0.3513, 0.8182], ["P", "1a", 0.2136, 0.7252, 0.6468], ["P", "1a", 0.28, 0.092, 0.4569], ["P", "1a", 0.3508, 0.4269, 0.2509], ["P", "1a", 0.443, 0.8462, 0.081], ["P", "1a", 0.5452, 0.1608, 0.9139], ["P", "1a", 0.6722, 0.5546, 0.7285], ["P", "1a", 0.7579, 0.9046, 0.5586], ["P", "1a", 0.8392, 0.2518, 0.3473], ["P", "1a", 0.9161, 0.6389, 0.1644]], "relaxed_in": "r²SCAN", "starting_structure": "a calculated one from the Open Quantum Materials Database"}, "values": {"host_band_gap_eV": 1.36, "stable_charges": null, "transition_levels": [{"charges": "0/-1", "above_valence_band_eV": null, "below_conduction_band_eV": null}], "formation_energy_with_fermi_level_at_valence_band_top_eV": {"0": 1.99, "-1": 2.21}, "formation_energy_with_fermi_level_in_mid_gap_eV": 1.53, "growth_for_these_energies": {"favours_the_defect": "most", "chemical_potentials_from_elements_at_0_K_eV": {"C": -0.29, "P": -0.08}, "in_equilibrium_with": ["solid SiP₂ from the Materials Project", "solid Sr₃Si₈P₁₄ (structure by analogy)", "solid SiC from the Materials Project"]}, "unpaired_electrons": {"0": 1, "-1": 0}}, "ground_state": {"method": "r²SCAN", "program": "our DFT code", "energy_above_hull_meV_per_atom": 0, "magnetic_order": "none"}, "notes_on_the_results": {"notes": ["Charges from +1 to −1 were calculated, in a supercell of 54 atoms whose images lie 9.5 Å apart. There, at one mean-value k-point, away from Γ, VASP relaxed nine defect structures with PBEsol, and then, with r²SCAN, the best at each charge that the defect held. A relaxation stops, often at its first step in the second functional, once it is predicted to gain under 4 meV more in the first or 8 meV in the second, and that gain is counted. One that runs out of steps may have up to 50 meV left. The size correction (after Kumagai and Oba) uses a static permittivity of 14.8 to 19.0 by axis. Of three sites it is on the one that is lowest at a charge of −1, by 0.22 and 1.29 eV in PBEsol. Its other charges were started only there, and on another site its levels may differ. Of the ten sites that P has, only three were calculated.", "Aligned by the mean electrostatic potential, HSE06's valence-band top lies 0.28 eV below r²SCAN's, and its conduction-band bottom 0.08 eV above r²SCAN's, whose gap is 1.00 eV with the supercell's settings. Unless it is said below, a deep level stays put while those edges move, so its depth changes by that edge's shift.", "At the level (0/−1) the hole is localised on a single P (one with 2 Si and 2 Sr neighbours), though it is at the point of spreading. Its energy is taken from the orbital that it empties, in the distorted cell with that orbital filled, since r²SCAN would spread it out, and moves with the valence-band top from r²SCAN to HSE06. In our tests holes that spread this far over their neighbours came out 0.2 to 0.3 eV too deep in a cell of the usual size. So this acceptor may really be shallow. It isn't known whether the defect can turn positive.", "At a charge of −1, it has 3 Si at 1.84 Å, where P had 3 Si at 2.25 Å, and lies 0.4 Å off the site. At a charge of 0 the defect has the localised hole. 50% of its orbital is on one P, with 14% in all on two more P nearby. The first P's 2 bonds to Si, of 2.20 Å, lengthen by 0.05 Å, and its 2 bonds to Sr, of 3.23 to 3.48 Å, lengthen by between 0.03 and 0.78 Å. The P moves 0.39 Å relative to those neighbours.", "At a charge of +1 it or the atoms near it can rearrange, but the best such structure that was found seems to miss being stable by 0.40 eV (which isn't settled) where it comes nearest: it has 3 Si at 1.83 Å, where P had 3 Si at 2.25 Å, and lies 0.6 Å off the site.", "Where a closed shell's last filled and first empty orbitals lay close in energy and were at least partly localised, our DFT code relaxed it in r²SCAN both without spin and as a triplet. For the charge of +1, where they lay 0.16 eV apart, the triplet was then relaxed in VASP too, and there it puts a hole into the valence band, and so isn't counted as a state of the defect; its total energy is 0.12 eV lower than the closed shell's. With the true, wider gap the defect might hold such a triplet, so the spin at +1 is unsure in r²SCAN. No state with opposed spins and no net moment was sought.", "For the charge of +1 the higher spin is passed over only for how its spread carriers are counted. With the true, wider gap the defect might hold them otherwise than in r²SCAN, and that spin might then be the lower. So the energy at a charge of +1 turns on that, and isn't settled. That leaves the list of stable charges and the level (0/−1) unsettled.", "The following capture's numbers are only for information, and aren't settled, since its level isn't. At a charge of 0 the defect can capture an electron from the conduction-band bottom, which frees 1.14 eV. The atoms then move, by 7.3 amu^½ Å in mass-weighted distance, and give 0.35 eV to phonons, so the emission peaks at 0.78 eV. Of that relaxation, 0.06 eV is the correction for the cell's size, mostly for the ions' polarisation beyond it. The motion and its forces are only those within the cell. By the forces that set off that motion, the phonons' mean energy is 33 meV, and so the Huang–Rhys factor is 11. That makes the band 0.25 eV wide at half its height in the cold, and 0.34 eV at 300 K. The two states' parabolas cross 0.43 eV up, which is the classical barrier to capture without light. Any error in HSE06's gap passes into these energies.", "This method gives each carrier all of its band edge's move from r²SCAN to HSE06, or none of it, though a carrier may really take a part. Carriers in a wide orbital are given all of it, which raises the calculated state by 0.6 eV at a charge of +1, and may be too much. So the energy at a charge of +1 turns on that, and isn't settled.", "These numbers aren't settled, and are only for information. The charges that came out stable are 0 and −1. With the Fermi level at the valence-band top, the formation energy came out at 2.39 eV at a charge of +1. Counted from the valence-band top, the runs put the level (0/−1) at 0.22 eV.", "The remaining notes are on the crystal's structure and ground state.", "At its size, the gap in r²SCAN is typically 20 to 40% too narrow, by our tests, and can be under half the real one."]}, "run_times": {"this_property": ["Our DFT code, r²SCAN single point (18 atoms, 36 k-points): 31 s on 4 vCPUs (AMD EPYC).", "Our DFT code, HSE06 single point with band energies (18 atoms, 45 k-points, bands at 5 k-points): 3.4 min on 32 vCPUs (AMD EPYC).", "Our DFT code, r²SCAN single point with band energies (18 atoms, 60 k-points, bands at 4 k-points): 13 s on 16 vCPUs (AMD EPYC).", "Our DFT code, r²SCAN DFPT Γ-point phonons, permittivity and Born charges with their ground state (18 atoms, 80 k-points, further k-points of its own for the field's response): 3.3 min on 16 vCPUs (AMD EPYC).", "pydefect, finite-size charge corrections, 14 runs: 2 to 5 s each on 4 vCPUs, summing to 40 s.", "Our DFT code, r²SCAN relaxation of a supercell's atoms, to compare its spins, 2 runs (54 atoms, 1 k-point): 38 s (3 steps) and 2.3 min (spin-polarised, 5 steps) on 4 vCPUs (Intel Xeon).", "Its runs, timed or not, include those on the perfect crystal, and any on an element, but not those behind its hull of competing phases."]}}